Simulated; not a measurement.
{"formula": "Ti6TaFe5", "space_group": "Immm", "property": "relaxed structure and formation energy", "method": {"name": "r²SCAN", "program": "dft", "known_error": "On magnetic metals in our tests, it missed measured formation enthalpies by 0.08 eV per atom and volumes by 2% on average. Its competing phases and elements may have used any of our builds. Put on one zero, their energies agreed within 0.13 meV per atom in nine of ten, but about one magnetic run in fifty ended in another state."}, "notes": ["A learned potential took the relaxation's first steps, and DFT finished it. No distortion of lower symmetry was looked for, except any that an order of spins or orbitals brings, so the crystal may be unstable against one.", "The values with spin–orbit coupling rest on a further run, with no atom moved and the spins started along c. All the others leave it out.", "The hull is built from a list of measured and predicted phases of these elements, in the same method. Most of those were relaxed by a learned potential and then loosely by DFT, which in a few left the potential's cell as it was.", "In our tests the cohesive energies of 22 transition metals missed by 0.4 eV per atom on average, and a compound carries its elements' errors in proportion.", "The states at the Fermi level are averaged over about 0.1 eV.", "A label such as Ti1 counts that element's sites, in the structure's order.", "The formation energy is relative to ω-Ti (lower in r²SCAN than its usual form), bcc Ta and ferromagnetic bcc Fe.", "Our list of phases has no other structure of this formula, so none was compared.", "r²SCAN puts the magnetic metals Cr, Fe and Co too low in energy beside many of their compounds, so one that has been made can seem unstable, most of all where that element is among its competing phases. In our tests, the formation energies of CoSb, Co₂P, Zr₂Co, HfCo₂, FeGe, FeSi and Cr₃Si lay about 0.1 to 0.2 eV per atom above measured ones, but those of Pt's alloys with Cr or Fe (CrPt₃, FePt, FePt₃ and Fe₃Pt) lay about as far below.", "r²SCAN can give a metal moments that are too large, or that the real one lacks, and can choose the wrong order."], "values": {"formation_energy_eV_per_atom": -0.073, "energy_above_hull_meV_per_atom": 118, "cohesive_energy_eV_per_atom": 5.02, "band_gap_eV": 0.0, "states_at_fermi_level_per_eV_per_atom": 0.8, "unenhanced_sommerfeld_coefficient_mJ_per_K2_per_mol_of_atoms": 1.88, "density_g_per_cm3": 7.28, "volume_Å3_per_atom": 14.21, "magnetic_order": "ferrimagnetic", "kind_of_order_is_decided_in_this_method": true, "net_moment_μB_per_formula_unit": 3.94, "formation_energy_with_spin_orbit_eV_per_atom": -0.075, "band_gap_with_spin_orbit_eV": 0.0, "states_at_fermi_level_with_spin_orbit_per_eV_per_atom": 0.82, "dimensions_of_bonding": 3, "is_polar": false, "nearest_neighbours_Å": {"Ti–Fe": 2.59, "Ti–Ta": 2.7}, "neighbours": {"Ti1": "6 Fe (2 at 2.59, 2 at 2.62 and 2 at 2.66 Å), 2 Ta at 2.70 Å and 6 Ti (1 at 2.89, 4 at 3.08 and 1 at 3.27 Å)", "Ti2": "7 Fe at 2.59 to 2.67 Å, 1 Ta at 2.72 Å and 6 Ti at 2.96 to 3.17 Å", "Ta": "8 Ti (4 at 2.70 and 4 at 2.72 Å) and 6 Fe (4 at 3.00 and 2 at 3.08 Å)", "Fe1": "8 Ti (4 at 2.59 and 4 at 2.67 Å), 4 Fe at 3.06 Å and 2 Ta at 3.08 Å", "Fe2": "8 Ti (2 at 2.61, 2 at 2.66 and 4 at 2.67 Å), 2 Ta at 3.00 Å and 4 Fe (2 at 3.05 and 2 at 3.08 Å)", "Fe3": "8 Ti (2 at 2.59 and 6 at 2.62 Å) and 6 Fe (2 at 3.05, 2 at 3.06 and 2 at 3.08 Å)"}, "lowest_mixture_of_other_formulas": [{"formula": "TiFe", "space_group": "Pm-3m", "share_of_atoms": 0.833, "formation_energy_eV_per_atom": -0.228, "structure_is_from": "the Materials Project"}, {"formula": "Ta", "space_group": "P-42_1m", "share_of_atoms": 0.083, "formation_energy_eV_per_atom": -0.01, "lies_below_the_elements_reference": true, "structure_is_from": "the Materials Project"}, {"formula": "Ti", "share_of_atoms": 0.083}], "energy_above_that_mixture_meV_per_atom": 118}, "structure": {"cell": {"a": 4.293, "b": 6.16, "c": 12.902}, "sites": [["Ti", "4g", 0, 0.2658, 0], ["Ti", "8l", 0, 0.2429, 0.3286], ["Ta", "2b", 0, 0.5, 0.5], ["Fe", "2c", 0.5, 0.5, 0], ["Fe", "4i", 0, 0, 0.1629], ["Fe", "4j", 0.5, 0, 0.3305]], "relaxed_in": "r²SCAN", "before_relaxation": {"source": "a guess, made by putting other elements into a known structure and scaling its cell", "space_group": "Immm", "cell": {"a": 4.254, "b": 6.008, "c": 12.745}, "sites": [["Ti", "4g", 0, 0.2505, 0], ["Ti", "8l", 0, 0.2493, 0.3328], ["Ta", "2b", 0, 0.5, 0.5], ["Fe", "2c", 0.5, 0.5, 0], ["Fe", "4i", 0, 0, 0.1653], ["Fe", "4j", 0.5, 0, 0.3331]]}}, "run_times": {"relaxation_and_ground_state": ["The learned potential PET-OMat, first guess at the structure, which DFT may not use (12 atoms): 12 s on 4 vCPUs (AMD EPYC).", "r²SCAN single point (12 atoms, 72 k-points, spin-polarised): 39 s on 4 vCPUs (AMD EPYC).", "r²SCAN single point, 2 runs (spin-polarised, light settings): 25 s (12 atoms, 240 k-points) and 2.2 min (24 atoms, 216 k-points) on 16 vCPUs (AMD EPYC).", "r²SCAN relaxation, 10 runs: from 12 s (12 atoms, 240 k-points, 6 steps) to 4.0 min (48 atoms, 60 k-points, spin-polarised, 7 steps) on 16 vCPUs, summing to 17 min.", "r²SCAN single point, 8 runs (12 atoms): from 10 s (243 k-points, light settings) to 92 s (243 k-points, spin-polarised, light settings) on 4 vCPUs (AMD EPYC), summing to 4.7 min.", "r²SCAN single point, 32 runs (spin-polarised): from 11 s (12 atoms, 240 k-points, light settings) to 4.0 min (24 atoms, 216 k-points, light settings) on 16 vCPUs (AMD EPYC), summing to 38 min.", "r²SCAN single point with band energies (12 atoms, 540 k-points, bands at 220 k-points, spin-polarised): 22 s on 16 vCPUs (AMD EPYC).", "r²SCAN single point with density of states (12 atoms, 135 k-points, 1,080-point k-mesh for the density of states, spin-polarised): 19 s on 16 vCPUs (AMD EPYC).", "r²SCAN+SOC single point with density of states (12 atoms, 135 k-points, 1,080-point k-mesh for the density of states): 75 s on 16 vCPUs (AMD EPYC).", "Together these used 16 vCPU-hours."]}}